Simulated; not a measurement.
{"formula": "Cs2CuF4", "space_group": "Cmce", "property": "Bader charges", "method": {"name": "r²SCAN+U (U = 3 eV on Cu), with Bader's analysis of the density", "program": "our DFT code", "known_error": "In our tests on over 100 crystals, our DFT code's and VASP's mean charges of an element differed by 0.01 e in the median, and by about 0.3 e at most, in perchlorates, where our DFT code's match a calculation with all the electrons."}, "notes": ["A Bader charge is not an oxidation state: in a salt it's usually smaller, and in an alloy it also counts how the atoms share the space.", "Our own script averages the atoms' charges, and gives any maximum of the density on a bond between two like atoms of a non-metal or metalloid to those atoms.", "The remaining notes are on the crystal's structure and ground state.", "In our tests on five chlorides and bromides, the gap in r²SCAN with a U was up to 1.5 eV too narrow. We have tested no fluoride, whose gap may be several eV too narrow.", "r²SCAN+U can choose the wrong magnetic order, or give one to a crystal that really has none."], "caution": "The crystal's structure or ground state is in some doubt; see the notes after the results.", "structure": {"cell": {"a": 14.062, "b": 6.222, "c": 6.222}, "sites": [["Cs", "8d", 0.3553, 0, 0], ["Cu", "4a", 0, 0, 0], ["F", "8d", 0.1367, 0, 0], ["F", "8f", 0, 0.2176, 0.2176]], "relaxed_in": "r²SCAN+U (U = 3 eV on Cu)", "starting_structure": "a guess, made by putting other elements into another crystal's structure, and relaxing or resizing it with learned potentials"}, "values": {"mean_charges_e": {"Cs": 0.91, "Cu": 1.38, "F": -0.8}, "mean_basin_volumes_Å3": {"Cs": 34.0, "Cu": 9.5, "F": 14.5}}, "ground_state": {"method": "r²SCAN+U", "program": "our DFT code", "energy_above_hull_meV_per_atom": 0, "magnetic_order": "ferromagnetic", "kind_of_order_is_decided_in_this_method": false}, "notes_on_the_results": {"notes": ["The remaining notes are on the crystal's structure and ground state.", "The magnetic order is undecided, since the lowest states are too close to rank with confidence."]}, "run_times": {"this_property": ["Our DFT code, r²SCAN+U single point with Bader charges (14 atoms, 288 k-points, spin-polarised): 18 s on 16 vCPUs (AMD EPYC)."]}}